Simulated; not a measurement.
{"formula": "Sr5Ta4O15", "space_group": "P-3m1", "property": "band gap under pressure", "method": {"name": "r²SCAN, from cells of slightly less and more volume with the shape and atoms relaxed, at 0 K", "program": "dft", "known_error": "In our tests of r²SCAN on nine mostly stiff crystals without moments, the gap's dE/d ln V was on average 1.0 eV from the measured one and its dE/dP 7 meV per GPa, though a soft crystal's error per GPa can be many times that."}, "notes": ["The slopes leave out spin–orbit coupling, which can change them.", "The remaining notes are on the crystal's structure and ground state.", "In a wide-gap oxide of Ti, V, Nb, Ta, Mo or W, the gap in r²SCAN is typically 0 to 15% below the measured edge of absorption, by our tests.", "With spin–orbit coupling a gap in r²SCAN is usually too narrow, so it needn't be nearer the real one than the gap without."], "caution": "The crystal's structure or ground state is in some doubt; see the notes after the results.", "values": {"gap_slope_with_pressure_meV_per_GPa": -8.8, "gap_slope_with_log_volume_eV": 1.2, "least_direct_gap_slope_with_log_volume_eV": 1.52, "hydrostatic_bulk_modulus_GPa": 136}, "structure": {"cell": {"a": 5.661, "c": 11.538}, "sites": [["Sr", "1a", 0, 0, 0], ["Sr", "2d", "1/3", "2/3", 0.2219], ["Sr", "2d", "1/3", "2/3", 0.5598], ["Ta", "2c", 0, 0, 0.3179], ["Ta", "2d", "1/3", "2/3", 0.8952], ["O", "3e", 0.5, 0, 0], ["O", "6i", 0.1651, 0.8349, 0.8074], ["O", "6i", 0.1687, 0.8313, 0.3908]], "relaxed_in": "r²SCAN", "starting_structure": "a calculated one from the Materials Project"}, "ground_state": {"method": "r²SCAN", "program": "dft", "energy_above_hull_meV_per_atom": 14, "band_gap_eV": 3.56, "band_gap_with_spin_orbit_eV": 3.45, "magnetic_order": "none"}, "notes_on_the_results": {"notes": ["With 2% less and more volume (steps of 0.02 in ln V), and the shape and atoms relaxed, the pressure changes by +2.83 and −2.60 GPa, which is a bulk modulus of 136 GPa. Each 1% of volume changes a by 0.29% and c by 0.43%.", "The r²SCAN gap changes by −26 meV when squeezed and by +21 meV when stretched, so dE/d ln V is 1.20 eV and dE/dP is −8.8 meV per GPa.", "The least direct gap changes by −33 meV when squeezed and by +28 meV when stretched, so its dE/d ln V is 1.52 eV and its dE/dP is −11.2 meV per GPa.", "The remaining notes are on the crystal's structure and ground state.", "The crystal lies 14 meV per atom above another structure of this formula, one from the Materials Project in space group P-3c1."]}, "run_times": {"this_property": ["r²SCAN relaxation in a fixed cell, 5 runs (24 atoms, 196 k-points): from 10 s (1 step) to 26 s (6 steps) on 16 vCPUs (AMD EPYC), summing to 98 s.", "r²SCAN single point with band energies, 3 runs (24 atoms, 36 k-points, bands at 43 k-points): 8 to 10 s each on 16 vCPUs (AMD EPYC), summing to 27 s.", "Together these used 33 vCPU-minutes."]}}